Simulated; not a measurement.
{"formula": "RbPbVCl6", "space_group": "P312", "property": "refractive index and optical absorption", "method": {"name": "r²SCAN+U+rVV10 by independent particles, moved to HSE06's gap, without excitons, local fields, phonons or spin–orbit coupling", "program": "dft", "known_error": "We have no test on magnets, and in our tests on 54 other crystals with direct gaps over 1.2 eV, it missed the refractive index measured below the gap by 3% on average."}, "notes": ["The onsets share the error of HSE06's gap. In our tests on 44 magnetic insulators of 3d metals, HSE06 missed the measured gap, mostly an edge of absorption, by 0.7 eV on average, and was usually too wide.", "Coordinates of k are in the reciprocal axes of the conventional cell.", "The remaining notes are on the crystal's structure and ground state.", "In our tests on five chlorides and bromides, the gap in r²SCAN with a U was up to 1.5 eV too narrow.", "r²SCAN+U+rVV10 can choose the wrong magnetic order, or give one to a crystal that really has none."], "caution": "Some of these results are doubtful; see the notes after them.", "structure": {"cell": {"a": 6.992, "c": 6.672}, "sites": [["Rb", "1a", 0, 0, 0], ["Pb", "1d", "1/3", "2/3", 0.5], ["V", "1f", "2/3", "1/3", 0.5], ["Cl", "6l", 0.3921, 0.0507, 0.7105]], "relaxed_in": "r²SCAN+U+rVV10 (U = 1 eV on V)", "starting_structure": "a calculated one from the Alexandria database"}, "values": {"refractive_index_at_long_wavelengths": 1.79, "electronic_permittivity": 3.2, "refractive_index_at_589_nm": 1.85, "refractive_index_at_589_nm_by_polarisation": {"across c": 1.9, "along c": 1.77}, "birefringence_at_long_wavelengths": 0.088, "birefringence_at_589_nm": 0.13, "abbe_number": null, "onset_of_direct_absorption_at_1_per_μm_eV": 2.54, "onset_above_band_gap_eV": 0.02, "onset_of_direct_absorption_at_10_per_μm_eV": 3.54, "direct_absorption_at_589_nm_per_μm": 0, "efficiency_of_an_ideal_solar_cell_0.5_μm_thick_by_direct_absorption_percent": 8.7}, "ground_state": {"method": "r²SCAN+U+rVV10", "program": "dft", "energy_above_hull_meV_per_atom": 66, "magnetic_order": "ferromagnetic", "kind_of_order_is_decided_in_this_method": false}, "notes_on_the_results": {"notes": ["Every transition is moved up by 1.28 eV, which makes the least direct gap 2.53 eV, as in HSE06. That is also its band gap, to within 0.02 eV.", "The transition across r²SCAN+U+rVV10's least direct gap, at a point near k = (0.33, 0.33, 0.01), is weak: its Kane energy 2|p|²/m is 0.05 eV, as a mean over polarisations (0.08 across c and 0.00 along c). No transition at that point up to 3.0 eV higher has a mean Kane energy of 1 eV.", "Some polarisation reaches 1 per μm at 2.53 eV, but from 3.18 to 3.48 eV none does, and only at 3.94 eV do they all. By axis, it is first reached at 2.53 eV across c and 3.90 eV along c. In between, the strongest absorption falls back to 0.00 per μm, at 3.81 eV.", "Up to 10 eV, the mean ε₂, smoothed by 0.1 eV, has 7 peaks, of which the lowest in energy and the most prominent are 0.57 at 2.7 eV, 1.1 at 4.6 eV, 6.5 at 7.2 eV and 4.2 at 7.8 eV.", "The mean index rises by 0.1709 from 656 to 486 nm, for an Abbe number of 5.0, which doesn't count, since the crystal absorbs at or near those wavelengths.", "Sunlight (AM1.5G) offers 6.0 mA/cm² above the band gap of 2.52 eV, of which a film 500 nm thick on a mirror, with no reflection at its front, absorbs 4.3. With only the radiative loss of a perfect absorber with that gap, a film's efficiency would be 8.7%. That is as uncertain as the absorption near the edge.", "The shift exceeds the gap that it corrects, so the strength of the absorption near the edge is uncertain. Where that absorption is strong, the index is uncertain too, even at long wavelengths. In a magnet one shift for all transitions is crude, and those within an ion's own shell, which colour many such crystals, are missing. If p, d or f levels of Pb form a band edge, spin–orbit coupling mixes them, which can brighten a weak or forbidden transition, though not one that parity forbids, and can shrink the spread between polarisations.", "A weaker band lies below the main absorption, and the onset at 1 per μm may be either's.", "The remaining notes are on the crystal's structure and ground state.", "The magnetic order is undecided, since the lowest states are too close to rank with confidence."]}, "run_times": {"this_property": ["HSE06 single point with band energies (9 atoms, 3×3×3 k-mesh, bands at 5 k-points, spin-polarised): 98 s on 16 vCPUs (Intel Xeon).", "r²SCAN+U+rVV10 single point with independent-particle optics (9 atoms, 150 k-points, 95 bands, k·p interpolation between the k-points, spin-polarised): 2.5 min on 4 vCPUs (Intel Xeon).", "r²SCAN+U+rVV10 single point with independent-particle optics (9 atoms, 150 k-points, 1 k-point for the optics, 20 empty bands, spin-polarised): 2.3 min on 4 vCPUs (Intel Xeon).", "Together these used 45 vCPU-minutes."]}}